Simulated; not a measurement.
{"formula": "Tl2InPaS4", "space_group": "P2/m", "property": "Bader charges", "method": {"name": "r²SCAN+rVV10, with Bader's analysis of the density", "program": "our DFT code", "known_error": "In our tests on over 100 crystals, our DFT code's and VASP's mean charges of an element differed by 0.01 e in the median, and by about 0.3 e at most, in perchlorates, where our DFT code's match a calculation with all the electrons."}, "notes": ["Sites are numbered by element in the order of the structure's list, and are given only where an element's atoms differ by 0.05 e or more.", "A Bader charge is not an oxidation state: in a salt it's usually smaller, and in an alloy it also counts how the atoms share the space.", "Our own script averages the atoms' charges, and gives any maximum of the density on a bond between two like atoms of a non-metal or metalloid to those atoms.", "The values leave out spin–orbit coupling.", "The remaining notes are on the crystal's structure and ground state.", "Few compounds of Pa have been made, so a missing competing phase is likelier than usual."], "caution": "The crystal's structure or ground state is in some doubt; see the notes after the results.", "values": {"mean_charges_e": {"Tl": 0.61, "In": 0.73, "Pa": 2.26, "S": -1.05}, "charges_of_unlike_sites_e": {"Tl1": 0.65, "Tl2": 0.57, "S1": -1.01, "S2": -1.09}, "mean_basin_volumes_Å3": {"Tl": 31.1, "In": 25.6, "Pa": 19.4, "S": 28.2}}, "structure": {"cell": {"a": 7.512, "b": 4.089, "c": 7.522, "beta": 107.66}, "sites": [["Tl", "1a", 0, 0, 0], ["Tl", "1e", 0.5, 0.5, 0], ["In", "1f", 0, 0.5, 0.5], ["Pa", "1g", 0.5, 0, 0.5], ["S", "2m", 0.28, 0, 0.7016], ["S", "2n", 0.2915, 0.5, 0.3]], "relaxed_in": "r²SCAN+rVV10", "starting_structure": "a calculated one from the Alexandria database"}, "ground_state": {"method": "r²SCAN+rVV10", "program": "our DFT code", "energy_above_hull_meV_per_atom": 81, "magnetic_order": "none", "kind_of_order_is_decided_in_this_method": false}, "notes_on_the_results": {"notes": ["The remaining notes are on the crystal's structure and ground state.", "A rougher run with a net moment of 1 μB held in the primitive cell lay 12.9 meV per atom lower, so a state with moments probably lies lower.", "In r²SCAN+rVV10, a gap as narrow as this crystal's is often half the real one, or less.", "Spin–orbit coupling takes the ground state's density of states at the Fermi level from 0.00 to 0.23 per eV per atom."]}, "run_times": {"this_property": ["Our DFT code, r²SCAN+rVV10 single point with Bader charges (8 atoms, 480 k-points): 15 s on 16 vCPUs (AMD EPYC)."]}}